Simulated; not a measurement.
{"formula": "Sr4Pt3P", "space_group": "Pmm2", "property": "relaxed structure and formation energy", "method": {"name": "r²SCAN", "program": "our DFT code", "known_error": "On alloys and other crystals with few anions or none in our tests, it missed measured formation enthalpies by 0.05 eV per atom and volumes by 1.5% on average. Its competing phases and elements may have used any of our builds. Put on one zero, their energies agreed within 0.13 meV per atom in nine of ten, but about one magnetic run in fifty ended in another state."}, "notes": ["A learned potential took the relaxation's first steps, and DFT finished it. No distortion of lower symmetry was looked for, except any that an order of spins or orbitals brings, so the crystal may be unstable against one.", "The values with spin–orbit coupling rest on a further run, with no atom moved. All the others leave it out. In our tests on six compounds, our DFT code and VASP differed by 0.01 eV per atom on average in the coupling's effect on the formation energy.", "The hull is built from a list of measured and predicted phases of these elements, in the same method. Most of those were relaxed by a learned potential and then loosely by DFT, which in a few left the potential's cell as it was.", "In our tests the cohesive energies of 22 transition metals missed by 0.4 eV per atom on average, and a compound carries its elements' errors in proportion.", "The states at the Fermi level are averaged over about 0.1 eV.", "A label such as Sr1 counts that element's sites, in the structure's order.", "The formation energy is relative to fcc Sr (ferromagnetic in r²SCAN, unlike the real metal; the moments lower that metal by about 8 meV per Sr atom), fcc Pt and black P (measured enthalpies usually start from red P or else from white P, which lies higher).", "Our list of phases has no other structure of this formula, so none was compared."], "structure": {"cell": {"a": 4.412, "b": 4.423, "c": 10.995}, "sites": [["Sr", "1a", 0, 0, 0], ["Sr", "1b", 0, 0.5, 0.4947], ["Sr", "1c", 0.5, 0, 0.7122], ["Sr", "1d", 0.5, 0.5, 0.2174], ["Pt", "1a", 0, 0, 0.2787], ["Pt", "1b", 0, 0.5, 0.815], ["Pt", "1c", 0.5, 0, 0.4293], ["P", "1d", 0.5, 0.5, 0.9005]], "relaxed_in": "r²SCAN", "before_relaxation": {"source": "a calculated one from the Alexandria database", "space_group": "Pmm2", "cell": {"a": 4.434, "b": 4.441, "c": 11.082}, "sites": [["Sr", "1a", 0, 0, 0], ["Sr", "1b", 0, 0.5, 0.4952], ["Sr", "1c", 0.5, 0, 0.7131], ["Sr", "1d", 0.5, 0.5, 0.2175], ["Pt", "1a", 0, 0, 0.2783], ["Pt", "1b", 0, 0.5, 0.8139], ["Pt", "1c", 0.5, 0, 0.4304], ["P", "1d", 0.5, 0.5, 0.9006]]}}, "values": {"formation_energy_eV_per_atom": -0.975, "energy_above_hull_meV_per_atom": 52, "cohesive_energy_eV_per_atom": 4.43, "band_gap_eV": 0.0, "states_at_fermi_level_per_eV_per_atom": 0.31, "unenhanced_sommerfeld_coefficient_mJ_per_K2_per_mol_of_atoms": 0.73, "density_g_per_cm3": 7.48, "volume_Å3_per_atom": 26.82, "magnetic_order": "none", "formation_energy_with_spin_orbit_eV_per_atom": -0.937, "band_gap_with_spin_orbit_eV": 0.0, "states_at_fermi_level_with_spin_orbit_per_eV_per_atom": 0.3, "dimensions_of_bonding": 3, "is_polar": true, "nearest_neighbours_Å": {"Pt–P": 2.4, "Pt–Pt": 2.76, "Sr–Pt": 3.0, "Sr–P": 3.03}, "neighbours": {"Sr1": "3 Pt (2 at 3.00 and 1 at 3.06 Å), 4 P at 3.31 Å and 6 Sr (2 at 3.86 and 4 at 3.93 Å)", "Sr2": "7 Pt (4 at 3.21, 2 at 3.24 and 1 at 3.52 Å) and 6 Sr (2 at 3.76 and 4 at 3.93 Å)", "Sr3": "2 P at 3.03 Å, 5 Pt (1 at 3.11 and 4 at 3.32 Å) and 6 Sr (2 at 3.86 and 4 at 3.93 Å)", "Sr4": "6 Pt (4 at 3.20 and 2 at 3.21 Å), 1 P at 3.48 Å and 6 Sr (2 at 3.76 and 4 at 3.93 Å)", "Pt1 and Pt3": "2 Pt at 2.76 Å (106° apart) and 7 Sr at 3.06 to 3.24 Å", "Pt2": "2 P at 2.40 Å (134° apart) and 7 Sr (2 at 3.00, 4 at 3.32 and 1 at 3.52 Å)", "P": "2 Pt at 2.40 Å (134° apart) and 7 Sr (2 at 3.03, 4 at 3.31 and 1 at 3.48 Å)"}, "lowest_mixture_of_other_formulas": [{"formula": "SrPt", "space_group": "P6_3/mmc", "share_of_atoms": 0.375, "formation_energy_eV_per_atom": -0.902, "structure_is_by_analogy": true}, {"formula": "Sr3P2", "space_group": "I-42d", "share_of_atoms": 0.312, "formation_energy_eV_per_atom": -1.259, "structure_is_from": "the Materials Project"}, {"formula": "Sr2Pt3", "space_group": "Cmce", "share_of_atoms": 0.312, "formation_energy_eV_per_atom": -0.945, "structure_is_from": "OQMD"}], "energy_above_that_mixture_meV_per_atom": 52}, "notes_on_the_results": {"notes": ["Through its 4 P, Sr1 shares edges with 6 Sr, and corners with 12 Sr (Sr–P–Sr 71 to 141°). Through its 2 P, Sr3 shares edges with 2 Sr, and corners with 8 Sr (Sr–P–Sr 94 to 136°). Through its 1 P, Sr4 shares corners with 6 Sr (Sr–P–Sr 71 to 133°). That count leaves out Pt.", "The relaxed crystal is itself among the listed phases, one from Alexandria.", "No lower state came from starting with parallel spins."]}, "run_times": {"relaxation_and_ground_state": ["The learned potential PET-MAD, first guess at the structure, which DFT may not use (8 atoms): 10 s on 4 vCPUs (Intel Xeon).", "Our DFT code, r²SCAN single point, 5 runs (8 atoms): from 14 s (168 k-points, light settings) to 37 s (168 k-points, spin-polarised, light settings) on 4 vCPUs, summing to 2.1 min.", "Our DFT code, r²SCAN relaxation (8 atoms, 196 k-points, 5 steps): 22 s on 4 vCPUs (AMD EPYC 9R45).", "Our DFT code, r²SCAN single point with band energies (8 atoms, 210 k-points, bands at 207 k-points): 36 s on 4 vCPUs (Intel Xeon Platinum 8375C).", "Our DFT code, r²SCAN single point with density of states (8 atoms, 96 k-points, 768-point k-mesh for the density of states): 22 s on 4 vCPUs (AMD EPYC 9R45).", "Our DFT code, r²SCAN+SOC single point with density of states (8 atoms, 96 k-points, 768-point k-mesh for the density of states): 5.4 min on 4 vCPUs (AMD EPYC 7R43).", "Together these used 36 vCPU-minutes."]}}